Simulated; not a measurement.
{"formula": "Ni3RuIr3", "space_group": "P6_3/m", "property": "magnetocrystalline anisotropy and orbital moments", "method": {"name": "r²SCAN with spin–orbit coupling, by second variation with a local stand-in for r²SCAN's exchange–correlation kernel in the spins' response", "program": "dft", "known_error": "On 20 ferromagnetic metals in our tests, given their measured structures and orders, it had the measured easy direction for 15 and the anisotropy constant within a factor of two for 10, but another order can reverse its sign."}, "notes": ["Orbital moments are means over a site's atoms, within atomic spheres, in second variation, and positive where parallel to the atom's spin.", "The anisotropy field is 2K/M, the magnetic hardness is √(K/μ₀M²), and the bound on the energy product is for a coercivity as large as that field.", "The finest k-mesh has 6,561 points, with 105 empty bands and a smearing of 0.1 eV.", "The anisotropy is for 0 K, and includes the dipolar energy. We haven't tested the orbital moments against measurements.", "The remaining notes are on the crystal's structure and ground state.", "r²SCAN can give a metal moments that are too large, or that the real one lacks, and can choose the wrong order."], "caution": "Some of these results are doubtful; see the notes after them.", "values": {"anisotropy_constant_MJ_per_m3": 1.52, "anisotropy_energy_meV_per_magnetic_atom": 0.28, "easy_axis": "c", "direction_is_clear_of_the_k_point_error": true, "anisotropy_field_T": 14, "magnetic_hardness_parameter": 5.09, "bound_on_the_energy_product_kJ_per_m3": 15, "spin_magnetisation_T": 0.27, "orbital_moments_μB": {"spins along c": {"Ni": 0.02, "Ir": 0.011}, "spins along a": {"Ni": 0.024, "Ir": 0.011}}}, "structure": {"cell": {"a": 6.949, "c": 4.244}, "sites": [["Ni", "6h", 0.0409, 0.2281, 0.25], ["Ru", "2c", "1/3", "2/3", 0.25], ["Ir", "6h", 0.4622, 0.3724, 0.25]], "relaxed_in": "r²SCAN", "starting_structure": "a calculated one from the Alexandria database"}, "ground_state": {"method": "r²SCAN", "program": "dft", "energy_above_hull_meV_per_atom": 70, "magnetic_order": "ferromagnetic"}, "notes_on_the_results": {"notes": ["Spin–orbit coupling is added to the collinear state by second variation. In r²SCAN the spin moments within atomic spheres are Ni 0.57, Ir 0.16 μB.", "The easy axis is c. Spins at right angles to it, along a, cost 0.280 meV per magnetic atom more, so K = 1.52 MJ/m³, to within about 0.43 from the k-points and their smearing.", "In meV per magnetic atom, the energy along a less that along c is made of +0.278 from spin–orbit coupling in second variation and +0.002 from the dipolar fields of every atom's moment (without a sample's shape). Half the change in each element's spin–orbit energy is Ni −0.079, Ru −0.070, Ir +0.485. That splits what two elements cause together equally between them, and would add up to the first part if second order were exact.", "The DFT code's own check of how the spins respond is poor here, so second variation may be far off a self-consistent result."]}, "run_times": {"this_property": ["r²SCAN single point with force-theorem magnetic anisotropy, 3 runs (14 atoms, 243 k-points, spin-polarised): from 60 s to 8.3 min (6,561-point k-mesh for the non-self-consistent bands) on 16 vCPUs (Intel Xeon), summing to 13 min.", "pymatgen, Ewald sums of magnetic dipoles: 1 s on 4 vCPUs (AMD EPYC).", "Together these used 3.5 vCPU-hours."]}}